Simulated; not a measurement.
{"formula": "SrCu2Si", "space_group": "Pmmn", "property": "band gap", "method": {"name": "HSE06, without phonons or spin–orbit coupling", "program": "dft", "known_error": "In our tests HSE06 closed several narrow gaps, of up to 0.3 eV, and an optical one of 0.75 eV. A zero can also be false where the real crystal has a lower symmetry."}, "values": {"band_gap_eV": 0.0}, "structure": {"origin_choice": 2, "cell": {"a": 4.151, "b": 6.528, "c": 5.742}, "sites": [["Sr", "2a", 0.25, 0.25, 0.1073], ["Cu", "4e", 0.25, 0.0593, 0.5874], ["Si", "2b", 0.25, 0.75, 0.3456]], "relaxed_in": "r²SCAN", "starting_structure": "a calculated one from the Alexandria database"}, "ground_state": {"method": "r²SCAN", "program": "dft", "energy_above_hull_meV_per_atom": 17, "band_gap_eV": 0.0, "magnetic_order": "none"}, "notes_on_the_results": {"notes": ["The remaining notes are on the crystal's structure and ground state.", "Another structure of this formula, one from Alexandria in space group P6_3/mmc, lies 13 meV per atom below the crystal."]}, "run_times": {"this_property": ["HSE06 single point with band energies (8 atoms, 108 k-points, bands at 7 k-points): 15 s on 16 vCPUs (AMD EPYC)."]}}